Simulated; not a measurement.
{"formula": "NiZn2Al6", "space_group": "P-62m", "property": "relaxed structure and formation energy", "method": {"name": "r²SCAN", "program": "dft", "known_error": "On alloys and other crystals with few anions or none in our tests, it missed measured formation enthalpies by 0.05 eV per atom and volumes by 1.5% on average. Its competing phases and elements may have used any of our builds. Put on one zero, their energies agreed within 0.13 meV per atom in nine of ten, but about one magnetic run in fifty ended in another state."}, "notes": ["A learned potential took the relaxation's first steps, and DFT finished it. No distortion of lower symmetry was looked for, except any that an order of spins or orbitals brings, so the crystal may be unstable against one.", "The hull is built from a list of measured and predicted phases of these elements, in the same method. Most of those were relaxed by a learned potential and then loosely by DFT, which in a few left the potential's cell as it was.", "In our tests the cohesive energies of 22 transition metals missed by 0.4 eV per atom on average, and a compound carries its elements' errors in proportion.", "The states at the Fermi level are averaged over about 0.1 eV.", "A label such as Al1 counts that element's sites, in the structure's order.", "The formation energy is relative to ferromagnetic fcc Ni, hcp Zn and fcc Al.", "Our list of phases has no other structure of this formula, so none was compared."], "structure": {"cell": {"a": 6.887, "c": 3.289}, "sites": [["Ni", "1a", 0, 0, 0], ["Zn", "2d", "1/3", "2/3", 0.5], ["Al", "3f", 0.3701, 0, 0], ["Al", "3g", 0.7391, 0, 0.5]], "relaxed_in": "r²SCAN", "before_relaxation": {"source": "a calculated one from the Alexandria database", "space_group": "P-62m", "cell": {"a": 6.982, "c": 3.311}, "sites": [["Ni", "1a", 0, 0, 0], ["Zn", "2d", "1/3", "2/3", 0.5], ["Al", "3f", 0.3686, 0, 0], ["Al", "3g", 0.7372, 0, 0.5]]}}, "values": {"formation_energy_eV_per_atom": -0.131, "energy_above_hull_meV_per_atom": 52, "cohesive_energy_eV_per_atom": 3.37, "band_gap_eV": 0.0, "states_at_fermi_level_per_eV_per_atom": 0.25, "unenhanced_sommerfeld_coefficient_mJ_per_K2_per_mol_of_atoms": 0.6, "density_g_per_cm3": 4.32, "volume_Å3_per_atom": 15.01, "magnetic_order": "none", "dimensions_of_bonding": 3, "is_polar": false, "nearest_neighbours_Å": {"Ni–Al": 2.44, "Zn–Al": 2.58}, "neighbours": {"Ni": "9 Al (6 at 2.44 and 3 at 2.55 Å) [tricapped trigonal prism]", "Zn": "9 Al (3 at 2.58 and 6 at 2.73 Å)", "Al1": "1 Ni at 2.55 Å, 4 Zn at 2.73 Å and 6 Al (4 at 2.80 and 2 at 3.03 Å)", "Al2": "2 Ni at 2.44 Å, 2 Zn at 2.58 Å and 8 Al (4 at 2.80, 2 at 3.03 and 2 at 3.11 Å)"}, "shortest_distances_of_other_pairs_Å": {"Ni–Ni": 3.29, "Zn–Zn": 3.29}, "lowest_mixture_of_other_formulas": [{"formula": "NiAl3", "space_group": "Pnma", "share_of_atoms": 0.444, "formation_energy_eV_per_atom": -0.412, "structure_is_from": "the Materials Project"}, {"formula": "Al", "share_of_atoms": 0.333}, {"formula": "Zn", "share_of_atoms": 0.222}], "energy_above_that_mixture_meV_per_atom": 52}, "notes_on_the_results": {"notes": ["No lower state came from starting with parallel spins."]}, "run_times": {"relaxation_and_ground_state": ["The learned potential PET-OMat, first guess at the structure, which DFT may not use (9 atoms): 12 s on 4 vCPUs (AMD EPYC).", "r²SCAN single point, 5 runs (9 atoms): from 8 s (275 k-points, light settings) to 15 s (275 k-points, spin-polarised, light settings) on 4 vCPUs, summing to 56 s.", "r²SCAN relaxation (9 atoms, 396 k-points, 7 steps): 17 s on 4 vCPUs (AMD EPYC).", "r²SCAN relaxation (9 atoms, 735 k-points, 6 steps): 10 s on 16 vCPUs (AMD EPYC).", "r²SCAN single point with band energies (9 atoms, 432 k-points, bands at 162 k-points): 7 s on 16 vCPUs (AMD EPYC).", "Together these used 10 vCPU-minutes."]}}